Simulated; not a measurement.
{"formula": "SrLaPd4Sn2", "space_group": "P-6m2", "property": "Bader charges", "method": {"name": "r²SCAN, with Bader's analysis of the density", "program": "our DFT code", "known_error": "In our tests on over 100 crystals, our DFT code's and VASP's mean charges of an element differed by 0.01 e in the median, and by about 0.3 e at most, in perchlorates, where our DFT code's match a calculation with all the electrons."}, "notes": ["A Bader charge is not an oxidation state: in a salt it's usually smaller, and in an alloy it also counts how the atoms share the space.", "Our own script averages the atoms' charges, and gives any maximum of the density on a bond between two like atoms of a non-metal or metalloid to those atoms.", "Electrons between the atoms, as in an electride, count as an atom's unless the density has a maximum there.", "The values leave out spin–orbit coupling."], "values": {"mean_charges_e": {"Sr": 1.42, "La": 1.62, "Pd": -0.81, "Sn": 0.09}, "mean_basin_volumes_Å3": {"Sr": 19.9, "La": 22.3, "Pd": 23.1, "Sn": 25.1}}, "structure": {"cell": {"a": 4.614, "c": 10.021}, "sites": [["Sr", "1a", 0, 0, 0], ["La", "1d", "1/3", "2/3", 0.5], ["Pd", "2g", 0, 0, 0.3176], ["Pd", "2h", "1/3", "2/3", 0.2015], ["Sn", "2i", "2/3", "1/3", 0.2544]], "relaxed_in": "r²SCAN", "starting_structure": "a calculated one from the Open Quantum Materials Database"}, "ground_state": {"method": "r²SCAN", "program": "our DFT code", "energy_above_hull_meV_per_atom": 26, "magnetic_order": "none"}, "run_times": {"this_property": ["Our DFT code, r²SCAN single point with Bader charges (8 atoms, 605 k-points): 23 s on 4 vCPUs (AMD EPYC)."]}}